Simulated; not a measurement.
{"formula": "Cu3NbTe3S", "space_group": "R3m", "property": "Raman spectrum", "method": {"name": "harmonic modes at Γ, from force constants by displacements in r²SCAN+rVV10, and Born charges and Raman tensors by perturbation theory in r²SCAN, with Placzek's formula for a powder's areas at 532 nm and 300 K, off resonance", "program": "The DFT code, with our own scripts for the modes, their symmetries and their areas", "known_error": "In our tests on 40 insulators, half of 110 measured Raman lines were met within 1.4%, and nine in ten within 7%; the line of largest area was the one that is measured strongest in 8 of 10 crystals (whose spectra we took from memory), and no efficiency was set against a measured one."}, "notes": ["Strongest means of largest area. Widths aren't calculated, and a narrow line may stand taller.", "Only a few kinds of bond are examined in naming a mode's motion, so it may also stretch others.", "Copper's filled 3d levels lie too high in r²SCAN, which often makes the gap far too narrow, so the electrons' response may be several times too large.", "Stability away from Γ wasn't calculated.", "The values leave out spin–orbit coupling.", "The remaining notes are on the crystal's structure and ground state.", "r²SCAN+rVV10 puts Cu's and Ag's filled d levels too high, so such a compound's gap is typically 0.6 to 1.1 eV too narrow, and can close."], "caution": "Some of these results are doubtful; see the notes after them.", "values": {"lines_allowed_by_symmetry": 12, "strongest_line_cm-1": 212, "strongest_line_percent_of_area": 41, "strongest_line_efficiency_1e-9_per_cm_per_sr": 7300, "total_efficiency_1e-9_per_cm_per_sr": 18000, "lines": [{"frequency_cm-1": 73, "symmetry": "E", "area_percent_of_strongest": 3, "kinetic_energy_and_motion": "Te 48%, Cu 48%"}, {"frequency_cm-1": 117, "symmetry": "E", "area_percent_of_strongest": 41, "kinetic_energy_and_motion": "Te 76%"}, {"frequency_cm-1": 124, "symmetry": "A1", "area_percent_of_strongest": 43, "kinetic_energy_and_motion": "Te 56%, Nb 33%"}, {"frequency_cm-1": 137, "symmetry": "E", "area_percent_of_strongest": 9, "kinetic_energy_and_motion": "Cu 73%, Te 20%"}, {"frequency_cm-1": 141, "symmetry": "A1", "area_percent_of_strongest": 1, "kinetic_energy_and_motion": "Cu 90%"}, {"frequency_cm-1": 147, "symmetry": "E", "area_percent_of_strongest": 19, "kinetic_energy_and_motion": "Cu 52%, Te 44%"}, {"frequency_cm-1": 164, "symmetry": "A1", "area_percent_of_strongest": 6, "kinetic_energy_and_motion": "Cu 73%, Te 27%"}, {"frequency_cm-1": 168, "symmetry": "E", "area_percent_of_strongest": 3, "kinetic_energy_and_motion": "Cu 67%, Te 30%"}, {"frequency_cm-1": 212, "symmetry": "A1", "area_percent_of_strongest": 100, "kinetic_energy_and_motion": "Te 57%, Nb 24%"}, {"frequency_cm-1": 254, "symmetry": "E", "area_percent_of_strongest": 4, "kinetic_energy_and_motion": "S 72%, Cu 16%; stretches Cu–S"}, {"frequency_cm-1": 277, "symmetry": "E", "area_percent_of_strongest": 1, "kinetic_energy_and_motion": "Nb 59%, Te 23%"}, {"frequency_cm-1": 407, "symmetry": "A1", "area_percent_of_strongest": 11, "kinetic_energy_and_motion": "S 73%, Nb 25%; stretches Nb–S"}], "optical_modes_by_where_symmetry_allows_them": {"Raman and infrared": "5A1 + 7E", "neither Raman nor infrared": "2A2"}, "mean_electronic_permittivity": 8.71}, "structure": {"cell": {"a": 8.12, "c": 10.241}, "sites": [["Cu", "9b", 0.1605, 0.8395, 0], ["Nb", "3a", 0, 0, 0.1706], ["Te", "9b", 0.1777, 0.8223, 0.2547], ["S", "3a", 0, 0, 0.9445]], "relaxed_in": "r²SCAN+rVV10", "starting_structure": "a calculated one, made by putting other elements into a structure from the Materials Project or the Crystallography Open Database and relaxing it with the learned potential PET-OMat"}, "ground_state": {"method": "r²SCAN+rVV10", "program": "dft", "energy_above_hull_meV_per_atom": 22, "magnetic_order": "none"}, "notes_on_the_results": {"notes": ["In the vibration at 212 cm⁻¹, with the largest move of an atom taken as 0.1 Å, the first-order changes of length include +0.02 to +0.04 Å for Cu–Te (2.59 to 2.62 Å long, and changing most at 2.59) and +0.09 Å for Nb–Te (2.64 Å long).", "With a least direct gap of only 1.58 eV in r²SCAN+rVV10, the Raman strengths are rough, and in our test a gap of 1.2 eV gave ZnO the wrong strongest line. They grow fast as a gap narrows, so any error in the gap shows in them, and a laser of 2.33 eV that is near the real gap, or above it, gives other strengths, by resonance.", "Polar modes are given at their transverse frequencies, with only the Raman area that is scattered within about 15 cm⁻¹ of those. Their longitudinal and oblique waves scatter at other frequencies, up to 413 cm⁻¹, and are left out of the lines, the total and the shares."]}, "run_times": {"this_property": ["r²SCAN+rVV10 finite-difference Γ-point phonons with their ground state (8 atoms, 108 k-points): 54 s on 16 vCPUs (AMD EPYC).", "r²SCAN DFPT permittivity and Born charges with their ground state (8 atoms, 108 k-points, further k-points of its own for the field's response): 23 s on 16 vCPUs (AMD EPYC).", "r²SCAN DFPT Raman tensors and χ⁽²⁾ with their ground state (8 atoms, 4×4×4 k-mesh, 7×7×7 k-mesh for the density and further k-points of its own for the field's response): 2.0 min on 16 vCPUs (AMD EPYC).", "Together these used 53 vCPU-minutes."]}}